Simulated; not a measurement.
{"formula": "C12H26N2O10", "space_group": "P-1", "property": "electric field gradients and quadrupole couplings", "method": {"name": "r²SCAN+rVV10", "program": "dft", "known_error": "In our tests on 74 crystals, 83 quadrupole couplings of various elements lay typically 10% from the measured ones, and within 25% four times in five, though small ones can be far off."}, "notes": ["The gradients are for atoms at rest. Vzz is the tensor's principal value of largest size. A coupling is the size of eQVzz/h, for the isotope's tabulated quadrupole moment Q (Stone, IAEA, INDC(NDS)-0833, 2021). A site's number counts its element's sites in the structure's order.", "Our tests had no ²H, and no ¹⁴N in a molecule. Where water or a CH₃, NH₃ or NH₄ group turns, a measured coupling is an average, and can be far smaller.", "The remaining notes are on the crystal's structure and ground state.", "The gap in r²SCAN+rVV10 is typically 20 to 30% too narrow, by our tests."], "caution": "Some of these results are doubtful; see the notes after them.", "values": {"sites": {"C1": {"Vzz_1e21_V_per_m2": 3.82, "asymmetry": 0.14}, "C2": {"Vzz_1e21_V_per_m2": 0.54, "asymmetry": 0.4}, "C3": {"Vzz_1e21_V_per_m2": 0.8, "asymmetry": 0.56}, "C4": {"Vzz_1e21_V_per_m2": 3.43, "asymmetry": 0.25}, "C5": {"Vzz_1e21_V_per_m2": 4.01, "asymmetry": 0.45}, "C6": {"Vzz_1e21_V_per_m2": 4.0, "asymmetry": 0.66}, "H1": {"Vzz_1e21_V_per_m2": 2.71, "asymmetry": 0.04, "isotope": "2H", "quadrupole_coupling_size_MHz": 0.187, "highest_NQR_line_MHz": 0.142}, "H2": {"Vzz_1e21_V_per_m2": 2.7, "asymmetry": 0.06, "isotope": "2H", "quadrupole_coupling_size_MHz": 0.187, "highest_NQR_line_MHz": 0.143}, "H3": {"Vzz_1e21_V_per_m2": 2.75, "asymmetry": 0.04, "isotope": "2H", "quadrupole_coupling_size_MHz": 0.19, "highest_NQR_line_MHz": 0.144}, "H4": {"Vzz_1e21_V_per_m2": 2.77, "asymmetry": 0.06, "isotope": "2H", "quadrupole_coupling_size_MHz": 0.192, "highest_NQR_line_MHz": 0.147}, "H5": {"Vzz_1e21_V_per_m2": 2.64, "asymmetry": 0.07, "isotope": "2H", "quadrupole_coupling_size_MHz": 0.182, "highest_NQR_line_MHz": 0.14}, "H6": {"Vzz_1e21_V_per_m2": 2.69, "asymmetry": 0.06, "isotope": "2H", "quadrupole_coupling_size_MHz": 0.186, "highest_NQR_line_MHz": 0.142}, "H7": {"Vzz_1e21_V_per_m2": 2.7, "asymmetry": 0.05, "isotope": "2H", "quadrupole_coupling_size_MHz": 0.187, "highest_NQR_line_MHz": 0.142}, "H8": {"Vzz_1e21_V_per_m2": 3.1, "asymmetry": 0.05, "isotope": "2H", "quadrupole_coupling_size_MHz": 0.214, "highest_NQR_line_MHz": 0.163}, "H9": {"Vzz_1e21_V_per_m2": 2.34, "asymmetry": 0.03, "isotope": "2H", "quadrupole_coupling_size_MHz": 0.162, "highest_NQR_line_MHz": 0.122}, "H10": {"Vzz_1e21_V_per_m2": 2.61, "asymmetry": 0.07, "isotope": "2H", "quadrupole_coupling_size_MHz": 0.18, "highest_NQR_line_MHz": 0.138}, "H11": {"Vzz_1e21_V_per_m2": 3.13, "asymmetry": 0.16, "isotope": "2H", "quadrupole_coupling_size_MHz": 0.216, "highest_NQR_line_MHz": 0.171}, "H12": {"Vzz_1e21_V_per_m2": 2.68, "asymmetry": 0.02, "isotope": "2H", "quadrupole_coupling_size_MHz": 0.185, "highest_NQR_line_MHz": 0.14}, "H13": {"Vzz_1e21_V_per_m2": 1.16, "asymmetry": 0.31, "isotope": "2H", "quadrupole_coupling_size_MHz": 0.08, "highest_NQR_line_MHz": 0.066}, "O1": {"Vzz_1e21_V_per_m2": -13.8, "asymmetry": 0.29, "isotope": "17O", "quadrupole_coupling_size_MHz": 8.56, "highest_NQR_line_MHz": 2.53}, "O2": {"Vzz_1e21_V_per_m2": -15.9, "asymmetry": 0.98, "isotope": "17O", "quadrupole_coupling_size_MHz": 9.83, "highest_NQR_line_MHz": 2.61}, "O3": {"Vzz_1e21_V_per_m2": -14.1, "asymmetry": 0.19, "isotope": "17O", "quadrupole_coupling_size_MHz": 8.7, "highest_NQR_line_MHz": 2.59}, "O4": {"Vzz_1e21_V_per_m2": 10.5, "asymmetry": 0.77, "isotope": "17O", "quadrupole_coupling_size_MHz": 6.53, "highest_NQR_line_MHz": 1.8}, "O5": {"Vzz_1e21_V_per_m2": 11.7, "asymmetry": 0.15, "isotope": "17O", "quadrupole_coupling_size_MHz": 7.25, "highest_NQR_line_MHz": 2.16}, "N": {"Vzz_1e21_V_per_m2": 2.06, "asymmetry": 0.41, "Vzz_axis": "towards a neighbouring C", "isotope": "14N", "quadrupole_coupling_size_MHz": 1.02, "highest_NQR_line_MHz": 0.868}}}, "structure": {"cell": {"a": 5.628, "b": 8.086, "c": 9.056, "alpha": 87.4, "beta": 73.59, "gamma": 83.38}, "sites": [["C", "2i", 0.0851, 0.2578, 0.4169], ["C", "2i", 0.1155, 0.4463, 0.0075], ["C", "2i", 0.1154, 0.9491, 0.0114], ["C", "2i", 0.167, 0.7047, 0.4697], ["C", "2i", 0.2727, 0.3662, 0.858], ["C", "2i", 0.2933, 0.8843, 0.8625], ["H", "2i", 0.0671, 0.8445, 0.0911], ["H", "2i", 0.0765, 0.1671, 0.334], ["H", "2i", 0.066, 0.3479, 0.0942], ["H", "2i", 0.1501, 0.3699, 0.3552], ["H", "2i", 0.1552, 0.6226, 0.3796], ["H", "2i", 0.2175, 0.0232, 0.0659], ["H", "2i", 0.2341, 0.5187, 0.051], ["H", "2i", 0.2203, 0.074, 0.5477], ["H", "2i", 0.2822, 0.2634, 0.5821], ["H", "2i", 0.2918, 0.639, 0.5321], ["H", "2i", 0.3676, 0.827, 0.3004], ["H", "2i", 0.4444, 0.1584, 0.4189], ["H", "2i", 0.5014, 0.7621, 0.9867], ["O", "2i", 0.2171, 0.3998, 0.736], ["O", "2i", 0.2532, 0.8563, 0.4023], ["O", "2i", 0.2636, 0.9235, 0.7359], ["O", "2i", 0.4602, 0.2631, 0.8673], ["O", "2i", 0.4858, 0.7819, 0.8728], ["N", "2i", 0.2711, 0.1849, 0.4965]], "relaxed_in": "r²SCAN+rVV10", "starting_structure": "a measured one from the Crystallography Open Database"}, "ground_state": {"method": "r²SCAN+rVV10", "program": "dft", "energy_above_hull_meV_per_atom": 107, "magnetic_order": "none"}, "notes_on_the_results": {"notes": ["By Löwdin's projections, N's p orbital along the axis of Vzz holds 1.27 electrons, and the two across it 1.41 each on average. These counts move charge from anions to cations, so they compare only between sites with like neighbours, and to about 0.03 electron. In our tests an imbalance of under 0.2 electron followed the gradient poorly.", "Where the asymmetry is near 1, Vzz's sign and axis say little."]}, "run_times": {"this_property": ["r²SCAN+rVV10 single point with electric field gradients (50 atoms, 112 k-points): 18 s on 16 vCPUs (AMD EPYC).", "r²SCAN+rVV10 single point (50 atoms, 112 k-points): 24 s on 16 vCPUs (Intel Xeon).", "Together these used 11 vCPU-minutes."]}}